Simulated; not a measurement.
{"formula": "La3In", "space_group": "I4/mmm", "property": "electric field gradients and quadrupole couplings", "method": {"name": "r²SCAN", "program": "dft", "known_error": "In our tests on 74 crystals, none a known magnet or with a U, 83 quadrupole couplings lay typically 10% from the measured ones, but small ones can be far off, and in four salts with nearly degenerate d orbitals Fe's Mössbauer splittings were mostly 1.6 to 3 times too large."}, "notes": ["The gradients are for atoms at rest. Vzz is the tensor's principal value of largest size. A coupling is the size of eQVzz/h, for the isotope's tabulated quadrupole moment Q (Stone, IAEA, INDC(NDS)-0833, 2021). A site's number counts its element's sites in the structure's order.", "Spin–orbit coupling is left out, which can move the gradients at and beside In. In our tests it moved some heavy elements' by next to nothing, and Bi's in Bi₂Se₃ by over half.", "The gradients are those of the magnetic state, whose order, uneven filling of the orbitals or slight distortion can give a site a gradient or an asymmetry that the structure's symmetry forbids. Where it makes a site's atoms differ, the largest is given. An NQR line leaves out the hyperfine field of that order, which would split it."], "caution": "Some of these results are doubtful; see the notes after them.", "values": {"sites": {"La1": {"Vzz_1e21_V_per_m2": 20.3, "asymmetry": 0.0, "isotope": "139La", "quadrupole_coupling_size_MHz": 101, "highest_NQR_line_MHz": 21.6}, "La2": {"Vzz_1e21_V_per_m2": -7.58, "asymmetry": 0.0, "isotope": "139La", "quadrupole_coupling_size_MHz": 37.7, "highest_NQR_line_MHz": 8.09}, "In": {"Vzz_1e21_V_per_m2": 5.73, "asymmetry": 0.0, "Vzz_axis": "along c", "isotope": "115In", "quadrupole_coupling_size_MHz": 107, "highest_NQR_line_MHz": 17.8}}}, "structure": {"cell": {"a": 4.992, "c": 10.44}, "sites": [["La", "2a", 0, 0, 0], ["La", "4d", 0, 0.5, 0.25], ["In", "2b", 0, 0, 0.5]], "relaxed_in": "r²SCAN", "starting_structure": "a calculated one from the Alexandria database"}, "ground_state": {"method": "r²SCAN", "program": "dft", "energy_above_hull_meV_per_atom": 25, "magnetic_order": "ferromagnetic", "kind_of_order_is_decided_in_this_method": false}, "notes_on_the_results": {"notes": ["By Löwdin's projections, In's p orbital along the axis of Vzz holds 0.70 electrons, and the two across it 0.80 each on average. These counts move charge from anions to cations, so they compare only between sites with like neighbours, and to about 0.03 electron. In our tests an imbalance of under 0.2 electron followed the gradient poorly.", "At La1 and La2, a coarser mesh of k-points may change the gradient by up to a quarter, or by 0.04 × 10²¹ V/m² where it is small.", "The remaining notes are on the crystal's structure and ground state.", "The crystal lies 25 meV per atom above another structure of this formula, one built by analogy with a form of Pr₃In, in space group P6_3/mmc.", "Another structure of this formula, a measured one (COD 1538828) in space group Pm-3m, lies 19 meV per atom below the crystal.", "The magnetic order is undecided, since the lowest states are too close to rank with confidence. DFT often gives a metal weak moments that the real one lacks, so this one's may not be real."]}, "run_times": {"this_property": ["r²SCAN single point with electric field gradients, 2 runs (4 atoms, spin-polarised): 48 s (3,200 k-points) and 88 s (8,192 k-points) on 16 vCPUs (Intel Xeon).", "r²SCAN single point (4 atoms, 1,600 k-points, spin-polarised): 1.8 min on 4 vCPUs (Intel Xeon).", "Together these used 43 vCPU-minutes."]}}